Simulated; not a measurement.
{"formula": "K2ScSi4O10F", "space_group": "I4/m", "property": "band gap", "method": {"name": "HSE06, without phonons or spin–orbit coupling, but for the values that name the coupling", "program": "dft"}, "notes": ["Coordinates of k are in the reciprocal axes of the conventional cell."], "values": {"band_gap_eV": 6.56, "gap_type": "indirect", "valence_top_at": "zone-boundary point k = (1, 0, 0)", "conduction_bottom_at": "Γ", "least_direct_gap_eV": 6.63, "least_direct_gap_at": "Γ", "band_gap_with_spin_orbit_eV": 6.56}, "structure": {"cell": {"a": 11.221, "c": 8.169}, "sites": [["K", "8h", 0.1832, 0.1819, 0], ["Sc", "4e", 0, 0, 0.2551], ["Si", "16i", 0.0112, 0.6863, 0.3084], ["O", "8h", 0.183, 0.4466, 0], ["O", "16i", 0.0014, 0.1842, 0.2348], ["O", "16i", 0.1138, 0.6149, 0.2048], ["F", "2a", 0, 0, 0], ["F", "2b", 0, 0, 0.5]], "relaxed_in": "r²SCAN", "starting_structure": "a measured one from the Crystallography Open Database"}, "ground_state": {"method": "r²SCAN", "program": "dft", "energy_above_hull_meV_per_atom": 0, "band_gap_eV": 5.42, "magnetic_order": "none"}, "notes_on_the_results": {"notes": ["Spin–orbit coupling doesn't change the gap in r²SCAN on this structure, and so is taken not to change HSE06's."], "on_the_method": {"known_error": "In our tests on 19 crystals other than halides to which it gave over 6 eV, HSE06 missed the measured gap, mostly an edge of absorption, by 0.65 eV on average, and was usually too narrow."}}, "run_times": {"this_property": ["HSE06 single point with band energies (36 atoms, 3×3×3 k-mesh, bands at 4 k-points): 80 s on 16 vCPUs (AMD EPYC).", "r²SCAN+SOC single point with band energies (36 atoms, 3×3×3 k-mesh, with a search for the band edges over many further k-points): 20 s on 16 vCPUs (AMD EPYC).", "Together these used 27 vCPU-minutes.", "Of these, the runs added for a study of the band edges with spin–orbit coupling (methods run: r²SCAN+SOC) used 5.3 vCPU-minutes.", "A calculation may also rest on runs that weren't added for it."]}}